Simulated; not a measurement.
{"formula": "LaAg2Si2", "space_group": "I4/mmm", "property": "surface energy and work function", "of": {"face": "(0 0 1)", "termination": "half a plane of Ag, with Si at 1.49 Å beneath it as cut"}, "method": {"name": "r²SCAN on a slab", "program": "dft", "known_error": "In our r²SCAN tests, work functions were 0.2 eV too low on average and up to 0.7 (37 faces of 16 crystals), and five elements' mean surface energies within 21% of measurement; compounds' are untested."}, "notes": ["The surface stress is rough: in our test on one face of a metal, it went from 0.8 to 1.9 N/m with the mesh and the thickness.", "The cut leaves half of one plane on each side, and a face that ends in a whole plane can have very different values.", "The cut breaks 21.5 Ag–Si (2.62 Å), 21.5 La–Ag (3.42 Å) and 10.8 Ag–Ag (3.05 Å) bonds per nm², for the two new faces together.", "The slab is bare and stoichiometric. A learned potential (PET-OMat) chose its cut and starting positions, from which r²SCAN relaxed it. A reconstruction may have been missed, and no other thickness was tried."], "values": {"surface_energy_J_per_m2": 1.29, "work_function_eV": 3.65, "tensile_surface_stress_averaged_over_directions_N_per_m": -0.2, "outer_atoms_move_out_from_slab_middle_A": {"Ag": -0.38}}, "structure": {"cell": {"a": 4.312, "c": 10.634}, "sites": [["La", "2a", 0, 0, 0], ["Ag", "4d", 0, 0.5, 0.25], ["Si", "4e", 0, 0, 0.39]], "relaxed_in": "r²SCAN", "starting_structure": "a measured one from the Crystallography Open Database", "slab": {"atoms": 30, "thickness_A": 16.0, "surface_cell": {"a": 6.1, "b": 6.1, "gamma": 90.0}}}, "ground_state": {"method": "r²SCAN", "program": "dft", "energy_above_hull_meV_per_atom": 0, "magnetic_order": "none"}, "notes_on_the_results": {"notes": ["Another cut of this face gives 1.3 J/m², as the mean of its two sides."]}, "run_times": {"this_property": ["The learned potential PET-OMat, first guess at the structure, which DFT may not use (5 atoms): 13 s on 4 vCPUs (AMD EPYC).", "The learned potential PET-OMat, screening and relaxations of candidate slabs, 3 runs (at most 112 atoms): from 28 s (1 face) to 1.8 min (12 faces) on 16 vCPUs, summing to 2.8 min.", "r²SCAN relaxation in a fixed cell, 5 runs (cell with vacuum): from 18 s (15 atoms, 81 k-points, 5 steps) to 59 s (40 atoms, 30 k-points, 5 steps) on 16 vCPUs (AMD EPYC), summing to 3.1 min.", "r²SCAN single point, 6 runs: from 18 s (10 atoms, 1,053 k-points) to 67 s (40 atoms, 63 k-points, cell with vacuum) on 16 vCPUs (AMD EPYC), summing to 4.2 min.", "r²SCAN single point, 4 runs: from 13 s (5 atoms, 13×13×13 k-mesh) to 78 s (5 atoms, 2,025 k-points) on 4 vCPUs (AMD EPYC), summing to 3.0 min.", "Together these used 2.9 vCPU-hours.", "These runs were for 5 cuts of its faces together."]}}